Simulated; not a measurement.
{"formula": "Ba2MgIn6", "space_group": "P-3m1", "property": "Bader charges", "method": {"name": "r²SCAN, with Bader's analysis of the density", "program": "our DFT code", "known_error": "In our tests on over 100 crystals, our DFT code's and VASP's mean charges of an element differed by 0.01 e in the median, and by about 0.3 e at most, in perchlorates, where our DFT code's match a calculation with all the electrons."}, "notes": ["A Bader charge is not an oxidation state: in a salt it's usually smaller, and in an alloy it also counts how the atoms share the space.", "Our own script averages the atoms' charges, and gives any maximum of the density on a bond between two like atoms of a non-metal or metalloid to those atoms.", "Electrons between the atoms, as in an electride, count as an atom's unless the density has a maximum there."], "values": {"mean_charges_e": {"Ba": 1.17, "Mg": 1.32, "In": -0.61}, "mean_basin_volumes_Å3": {"Ba": 29.4, "Mg": 10.1, "In": 33.2}}, "structure": {"cell": {"a": 6.747, "c": 6.799}, "sites": [["Ba", "2d", "1/3", "2/3", 0.1409], ["Mg", "1a", 0, 0, 0], ["In", "6i", 0.1754, 0.8246, 0.663]], "relaxed_in": "r²SCAN", "starting_structure": "a calculated one from the Alexandria database"}, "ground_state": {"method": "r²SCAN", "program": "our DFT code", "energy_above_hull_meV_per_atom": 59, "magnetic_order": "none"}, "run_times": {"this_property": ["Our DFT code, r²SCAN single point with Bader charges (9 atoms, 486 k-points): 27 s on 4 vCPUs (AMD EPYC)."]}}